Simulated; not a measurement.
{"formula": "TiMo2Te6", "space_group": "C2/m", "property": "Bader charges", "method": {"name": "r²SCAN+rVV10, with Bader's analysis of the density", "program": "our DFT code", "known_error": "In our tests on over 100 crystals, our DFT code's and VASP's mean charges of an element differed by 0.01 e in the median, and by about 0.3 e at most, in perchlorates, where our DFT code's match a calculation with all the electrons."}, "notes": ["Sites are numbered by element in the order of the structure's list, and are given only where an element's atoms differ by 0.05 e or more.", "A Bader charge is not an oxidation state: in a salt it's usually smaller, and in an alloy it also counts how the atoms share the space.", "Our own script averages the atoms' charges, and gives any maximum of the density on a bond between two like atoms of a non-metal or metalloid to those atoms.", "Electrons between the atoms, as in an electride, count as an atom's unless the density has a maximum there.", "The values leave out spin–orbit coupling."], "values": {"mean_charges_e": {"Ti": 1.48, "Mo": 0.69, "Te": -0.48}, "charges_of_unlike_sites_e": {"Te1": -0.53, "Te2": -0.28, "Te3": -0.62}, "mean_basin_volumes_Å3": {"Ti": 10.7, "Mo": 15.8, "Te": 32.9}}, "structure": {"cell": {"a": 15.235, "b": 3.586, "c": 9.537, "beta": 113.13}, "sites": [["Ti", "2a", 0, 0, 0], ["Mo", "4i", 0.3091, 0, 0.6261], ["Te", "4i", 0.0386, 0, 0.3082], ["Te", "4i", 0.3184, 0, 0.3518], ["Te", "4i", 0.3562, 0, 0.9546]], "relaxed_in": "r²SCAN+rVV10", "starting_structure": "a calculated one from the Alexandria database"}, "ground_state": {"method": "r²SCAN+rVV10", "program": "our DFT code", "energy_above_hull_meV_per_atom": 69, "magnetic_order": "none"}, "run_times": {"this_property": ["Our DFT code, r²SCAN+rVV10 single point with Bader charges (9 atoms, 432 k-points): 22 s on 16 vCPUs (AMD EPYC)."]}}